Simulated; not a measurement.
{"material": "amorphous Zr₆₉Si₂₅Hf₆ oxide", "family": "amorphous high-κ oxides", "design": {"base": "Zr", "second": "Si", "second_percent": 25, "third": "Hf", "third_percent": 6, "fourth": null, "fourth_percent": 0, "nitrogen": 0}, "nominal_atomic_percent": {"Hf": 2.0, "O": 66.67, "Si": 8.33, "Zr": 23.0}, "method": "One cell of this glass, which learned potentials quenched from the melt and DFT then relaxed. One cell's values scatter about the glass's. Springs kept the hot anions from pairing. So fast a quench leaves more disorder than a real glass has, and the composition may really crystallise or unmix. VASP then calculated the cells in r²SCAN+rVV10 at one k-point, without spin. A cell counts as relaxed if no force is over 0.15 eV/Å. A learned potential proposes how the ions follow a strain or a field, and directions in which it slides are pinned. That can leave one cell's modulus a fifth too high. The moduli are Voigt's averages, an upper bound. Neighbours are counted within 1.32 times the cation's usual distance to its three nearest anions, and their means are over the cations. The mean bond length averages each kind of bond's median. The formation energy is from the elements' crystals and molecules, whose runs had their own cutoff and k-meshes, with no correction. The electrons' responses are plain r²SCAN's. The spectrum is of independent electrons on a finer mesh, with the empty bands raised by HSE06's shift. Tauc's line is fitted where α is 30,000 to 200,000 per cm, and no gap is given where it ends well below the cells' lowest transitions. The index is at 633 nm, from ε∞ in a finite field, with that spectrum's dispersion.", "check_against_measurements": {"summary": "Against measurements on dense films and bulk glasses of oxides and oxynitrides, this method's mean error, and its root-mean-square error in a change, were: density 1% low and 5% (45 cases); Young's modulus 18% low and 21% (29 cases); index 1% high and 3% (34 cases); dielectric constant κ 3% low and 37% (76 cases); Tauc gap 13% low and 23% (31 cases, and 1 with no value). Over amorphous materials of all sorts, they were 1% high and 2% for 50 bond lengths, and 1% high and 13% for 53 coordination numbers. No formation energy or thermal conductivity was compared.", "properties": {"density": {"bar": "met", "least_change_taken_as_resolved": "12%"}, "Young's modulus": {"bar": "missed, with an error in a change of 21% (23% among films), against a bar of 11% and 64% for predicting no change", "least_change_taken_as_resolved": "26%"}, "refractive index": {"bar": "missed, with an error in a change of 4.1% among films, against a bar of 3.5% and 19% for predicting no change", "least_change_taken_as_resolved": "7%"}, "dielectric constant κ": {"bar": "missed, with an error in a change of 37% (45% among films), against a bar of 15% and 90% for predicting no change", "least_change_taken_as_resolved": "57%"}, "Tauc gap": {"bar": "missed, with an error in a change of 23%, against a bar of 9% and 39% for predicting no change", "least_change_taken_as_resolved": "26%"}, "mean bond length": {"bar": "missed, with an error in a change of 2.7% among films, against a bar of 2% and 22% for predicting no change", "least_change_taken_as_resolved": "4%"}, "mean coordination number": {"bar": "missed, with an error in a change of 13% (15% among films), against a bar of 10% and 69% for predicting no change", "least_change_taken_as_resolved": "17%"}}}, "known_limit": "In the comparison with measurements, five of nine films with much La or Zr had a calculated κ of 1.6 to 1.8 times the measured one, though two of LaLuO₃ had a third too little. So a rise in κ that comes from adding either may not be real.", "atoms_in_the_cell": {"Hf": 2, "O": 68, "Si": 9, "Zr": 23}, "density_g_per_cm3": 4.832, "youngs_modulus_gpa": 104.802, "mean_coordination": 5.676, "mean_bond_length_angstrom": 2.021, "formation_energy_ev_per_atom": -3.469, "static_dielectric_constant": 15.552, "refractive_index": 1.999, "tauc_gap_ev": 5.463, "bulk_modulus_gpa": 90.78, "shear_modulus_gpa": 40.075, "electronic_dielectric_constant": 3.878, "hse06_gap_between_levels_at_gamma_ev": 5.383, "failures": [], "structure_from_the_learned_potential": {"cubic_cell_side_angstrom": 10.888, "positions_angstrom": {"Hf": [[8.033, 3.4, 1.843], [1.565, 6.226, 4.919]], "O": [[4.615, 9.64, 2.851], [4.418, 3.809, 10.79], [10.483, 6.549, 0.821], [8.212, 0.169, 6.821], [5.068, 4.154, 7.336], [2.882, 3.931, 8.796], [2.853, 10.528, 4.432], [0.402, 3.491, 1.56], [10.558, 8.874, 9.369], [0.024, 1.01, 6.967], [0.258, 3.734, 9.752], [7.402, 10.348, 2.886], [5.872, 6.833, 6.766], [6.184, 3.789, 2.416], [5.646, 5.609, 4.209], [4.116, 1.786, 8.772], [0.738, 0.895, 1.814], [0.954, 8.393, 4.695], [2.364, 2.108, 10.712], [8.16, 10.201, 9.284], [10.203, 5.747, 8.71], [2.202, 5.489, 10.795], [10.608, 6.15, 5.81], [9.163, 4.459, 3.151], [9.316, 1.873, 2.868], [2.408, 2.279, 3.394], [6.356, 7.134, 9.275], [7.2, 1.587, 1.342], [2.161, 9.281, 2.277], [3.492, 7.165, 4.838], [8.182, 6.502, 4.866], [5.775, 8.783, 0.705], [1.547, 6.914, 2.845], [1.648, 7.262, 8.386], [4.603, 6.454, 0.574], [6.315, 8.134, 4.207], [3.243, 4.715, 2.062], [7.493, 3.777, 5.501], [10.162, 0.969, 9.574], [7.815, 4.887, 0.189], [7.293, 6.624, 2.372], [10.412, 2.902, 5.217], [9.284, 10.481, 0.877], [4.199, 9.193, 9.579], [3.721, 10.764, 0.774], [7.604, 5.178, 8.065], [3.411, 9.478, 6.561], [8.221, 7.756, 7.422], [9.388, 3.3, 7.46], [6.198, 10.26, 5.283], [2.554, 5.379, 6.505], [10.691, 9.308, 6.73], [8.755, 9.271, 4.623], [8.089, 7.995, 10.869], [5.92, 1.58, 6.649], [1.132, 3.435, 7.149], [6.168, 0.217, 10.488], [2.681, 1.092, 6.711], [7.572, 2.571, 9.112], [1.773, 8.484, 10.732], [0.995, 4.682, 3.802], [1.756, 10.039, 8.5], [4.655, 1.461, 2.611], [0.295, 0.336, 4.277], [5.811, 10.151, 7.821], [3.996, 3.669, 5.103], [10.494, 8.82, 2.434], [9.212, 2.759, 0.225]], "Si": [[3.488, 2.841, 9.843], [1.31, 8.61, 9.182], [6.864, 6.594, 3.9], [7.045, 6.687, 7.87], [10.686, 2.6, 6.798], [6.621, 0.145, 6.712], [7.211, 9.503, 4.229], [1.046, 8.446, 3.054], [3.677, 5.13, 0.543]], "Zr": [[3.227, 2.995, 6.949], [6.743, 6.566, 0.493], [5.773, 0.074, 1.596], [3.714, 10.619, 8.19], [6.872, 3.257, 7.311], [8.091, 1.077, 10.445], [1.375, 10.529, 5.877], [9.766, 10.522, 8.118], [9.923, 8.458, 0.384], [4.402, 3.399, 3.156], [9.621, 10.821, 2.837], [9.124, 4.221, 9.451], [9.174, 4.607, 5.062], [3.652, 8.79, 0.681], [6.404, 9.23, 9.675], [0.943, 5.391, 1.609], [4.235, 9.054, 4.756], [4.567, 5.62, 5.918], [9.537, 7.874, 5.951], [2.75, 0.433, 2.549], [0.373, 2.04, 0.051], [1.218, 5.265, 8.593], [0.433, 2.569, 3.375]]}}, "structure_relaxed_by_dft": {"cubic_cell_side_angstrom": 10.927, "positions_angstrom": {"Hf": [[8.056, 3.437, 1.82], [1.561, 6.238, 4.928]], "O": [[4.74, 9.868, 2.984], [4.416, 3.83, 10.808], [10.539, 6.6, 0.832], [8.251, 0.175, 6.867], [5.07, 4.146, 7.353], [2.88, 3.911, 8.815], [2.811, 10.563, 4.446], [0.415, 3.488, 1.572], [10.592, 8.91, 9.393], [0.013, 1.011, 6.989], [0.265, 3.735, 9.799], [7.44, 10.425, 2.91], [5.879, 6.834, 6.817], [6.207, 3.835, 2.421], [5.634, 5.618, 4.258], [4.131, 1.774, 8.804], [0.783, 0.88, 1.83], [0.981, 8.448, 4.709], [2.387, 2.091, 10.762], [8.201, 10.226, 9.326], [10.241, 5.737, 8.709], [2.193, 5.508, 10.82], [10.627, 6.18, 5.773], [9.202, 4.472, 3.141], [9.373, 1.886, 2.844], [2.419, 2.284, 3.433], [6.408, 7.174, 9.321], [7.222, 1.63, 1.336], [2.316, 9.233, 2.332], [3.483, 7.171, 4.836], [8.175, 6.507, 4.888], [5.781, 8.796, 0.724], [1.492, 6.916, 2.87], [1.633, 7.268, 8.429], [4.606, 6.483, 0.535], [6.315, 8.157, 4.194], [3.249, 4.749, 2.048], [7.534, 3.788, 5.545], [10.213, 0.97, 9.614], [7.857, 4.912, 0.192], [7.272, 6.596, 2.392], [10.434, 2.928, 5.24], [9.325, 10.529, 0.881], [4.227, 9.232, 9.597], [3.769, 10.769, 0.806], [7.614, 5.181, 8.115], [3.493, 9.508, 6.569], [8.248, 7.755, 7.444], [9.412, 3.278, 7.522], [6.244, 10.265, 5.336], [2.527, 5.41, 6.551], [10.697, 9.34, 6.744], [8.764, 9.268, 4.622], [8.127, 8.032, 0.033], [5.953, 1.58, 6.664], [1.126, 3.43, 7.168], [6.214, 0.204, 10.547], [2.683, 1.076, 6.729], [7.589, 2.568, 9.159], [1.763, 8.545, 10.76], [1.019, 4.677, 3.816], [1.777, 10.039, 8.487], [4.643, 1.561, 2.527], [0.254, 0.371, 4.313], [5.854, 10.206, 7.876], [3.965, 3.706, 5.129], [10.622, 8.923, 2.411], [9.255, 2.763, 0.225]], "Si": [[3.496, 2.831, 9.872], [1.303, 8.634, 9.2], [6.851, 6.606, 3.926], [7.067, 6.697, 7.908], [10.704, 2.605, 6.821], [6.657, 0.14, 6.742], [7.216, 9.532, 4.228], [1.104, 8.479, 3.064], [3.677, 5.157, 0.519]], "Zr": [[3.22, 2.991, 6.957], [6.769, 6.601, 0.497], [5.802, 0.128, 1.622], [3.737, 10.653, 8.186], [6.89, 3.267, 7.352], [8.13, 1.084, 10.482], [1.335, 10.572, 5.882], [9.802, 10.563, 8.156], [9.974, 8.509, 0.389], [4.418, 3.461, 3.173], [9.655, 10.871, 2.84], [9.166, 4.22, 9.49], [9.199, 4.633, 5.055], [3.673, 8.799, 0.611], [6.438, 9.28, 9.726], [0.942, 5.398, 1.615], [4.218, 9.087, 4.753], [4.547, 5.643, 5.969], [9.553, 7.899, 5.965], [2.793, 0.445, 2.564], [0.383, 2.04, 0.068], [1.226, 5.26, 8.614], [0.444, 2.579, 3.403]]}}, "run_times": ["melt and quench on the learned potential PET-MAD-S 1.6 (with VASP's single points, to correct its pressure), 6 runs (99 to 102 atoms): 4,803 to 5,367 s each on 4 vCPUs (AMD EPYC, Intel Xeon).", "r²SCAN+rVV10 relaxation in VASP, 6 runs (99 to 102 atoms): 331 to 693 s each on 16 vCPUs (AMD EPYC).", "r²SCAN response to a field in VASP, 4 runs (99 to 102 atoms): 936 to 2,541 s each on 16 vCPUs (AMD EPYC, Intel Xeon).", "r²SCAN+rVV10 force constants in VASP, 4 runs (99 to 102 atoms): 441 to 596 s each on 16 vCPUs (AMD EPYC, Intel Xeon).", "r²SCAN+rVV10 elastic constants in VASP, 6 runs (99 to 102 atoms): 632 to 1,101 s each on 16 vCPUs (AMD EPYC, Intel Xeon).", "HSE06 levels in VASP, 4 runs (99 to 102 atoms): 197 to 303 s each on 16 vCPUs (AMD EPYC).", "r²SCAN optical spectrum in VASP, 4 runs (99 to 102 atoms): 509 to 1,527 s each on 16 vCPUs (AMD EPYC)."]}